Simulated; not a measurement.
{"formula": "Sr2CrO4", "space_group": "I4/mmm", "property": "band gap and magnetic moments under pressure", "method": {"name": "r²SCAN+U (U = 1 eV on Cr), from cells of slightly less and more volume with the shape and atoms relaxed, at 0 K", "program": "dft", "known_error": "In our tests of r²SCAN on nine mostly stiff crystals without moments, the gap's dE/d ln V was on average 1.0 eV from the measured one and its dE/dP 7 meV per GPa, though a soft crystal's error per GPa can be many times that, and those tests say nothing of a magnet's slopes."}, "notes": ["The remaining notes are on the crystal's structure and ground state.", "A real form can lie above another if it is made at high pressure or temperature. DFT can also misrank two forms, as r²SCAN puts rutile above anatase, and hcp Co above bcc.", "r²SCAN+U can choose the wrong magnetic order, or give one to a crystal that really has none."], "caution": "Some of these results are doubtful; see the notes after them.", "structure": {"cell": {"a": 3.838, "c": 12.405}, "sites": [["Sr", "4e", 0, 0, 0.3574], ["Cr", "2a", 0, 0, 0], ["O", "4c", 0, 0.5, 0], ["O", "4e", 0, 0, 0.1553]], "relaxed_in": "r²SCAN+U (U = 1 eV on Cr)", "starting_structure": "a calculated one from the Materials Project"}, "values": {"gap_slope_with_pressure_meV_per_GPa": null, "gap_slope_with_log_volume_eV": null, "log_moment_slope_with_log_volume": 0.51, "hydrostatic_bulk_modulus_GPa": 134}, "ground_state": {"method": "r²SCAN+U", "program": "dft", "energy_above_hull_meV_per_atom": 8, "band_gap_eV": 0.61, "magnetic_order": "antiferromagnetic"}, "notes_on_the_results": {"notes": ["With 2% less and more volume (steps of 0.02 in ln V), and the shape and atoms relaxed, in the same magnetic order, the pressure changes by +2.81 and −2.53 GPa, which is a bulk modulus of 134 GPa. Each 1% of volume changes a by 0.34% and c by 0.33%.", "The r²SCAN+U gap changes by −21 meV when squeezed and by −13 meV when stretched. Those make no single slope, as the bottom of the conduction bands moves to another k-point when squeezed. The squeezed side alone gives a dE/d ln V of 1.07 eV and the stretched side −0.67, and neither counts as a result.", "The least direct gap changes by −21 meV when squeezed and by +22 meV when stretched, so its dE/d ln V is 1.07 eV and its dE/dP is −8.0 meV per GPa.", "The integral of the spin density's size, which is 0.32 μB per atom, changes by −1.01% when squeezed and by +1.04% when stretched, so d ln m/d ln V is 0.51.", "Its elastic constants didn't settle whether the structure is mechanically stable, and these results are for it with its symmetry kept.", "The remaining notes are on the crystal's structure and ground state.", "The crystal lies 8 meV per atom above another structure of this formula, a measured one (COD 1539958) in space group Pna2_1.", "In our tests on oxides of tetravalent or pentavalent Cr, so narrow a gap in r²SCAN with a U was typically a quarter of HSE06's. So it may be several times too narrow, though the only one that we could set against measurement was too wide."]}, "run_times": {"this_property": ["r²SCAN+U relaxation in a fixed cell, 6 runs (14 atoms, 200 k-points, spin-polarised): from 11 s (2 steps) to 21 s (4 steps) on 16 vCPUs, summing to 97 s.", "r²SCAN+U single point with band energies, 3 runs (14 atoms, 200 k-points, spin-polarised): from 12 s to 13 s (both of those: bands at 47 k-points) on 16 vCPUs (AMD EPYC), summing to 38 s.", "Together these used 36 vCPU-minutes."]}}